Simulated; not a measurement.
{"material": "Zn(0001) on Mg-ended KMgF₃(001) (cubic perovskite structure)", "family": "metal films on oxides and halides", "design": {"metal": "Zn(0001)", "substrate": "KMgF3(001):Mg"}, "interface": "Zn(0001) on Mg-ended KMgF₃(001) (cubic perovskite structure)", "metal_structure": "hcp", "model": "A clean film on a clean face, at 0 K. It is strained to a common cell with at least six of its atoms to a layer, and never to a smaller one or a multiple of that, even where the two lattices match, so it usually meets the face at many different sites. The work of adhesion is the work to part them, or twice the metal's surface energy if that is less. The contact angle follows from it by the Young–Dupré equation.", "method": "r²SCAN+rVV10 with PAW at 450 eV, in the DFT code. The learned potential PET-MAD searched for the face's reconstruction and the film's placing, and DFT relaxed the lowest that it found, with the ceramic's lower half held and the film's outer layers rigid. There is no dipole correction. Each material's crystal and surface energy, and an insulator's band edges, were calculated once beforehand, and aren't among this design's timed runs.", "check_against_measurements": {"summary": "The work of adhesion was compared with published wetting, mostly read at second hand (Harding 1970, Ogino 1973, Li 1992, Gladkikh 2015, and others). Nearly all is of liquid drops, whose works were divided by 0.78, the median ratio of the liquids' measured tensions to the calculated surface energies. On 46 pairs, changes were 0.73 J/m² off, against 0.84 for predicting none, but changes of substrate alone were no better than predicting none, and Fe, Co and Ni on silica came out about 1 J/m² too low. So the least change is supported only for a change of metal. A single contact angle, fitted to all pairs, does better, at 0.60. Pairs that reacted in the laboratory were left out, though some are allowed here, such as Ti on MgO. The angle was not scored, and the height and the barrier are unchecked. Three pairs that were found later, on Y₂O₃ and BaTiO₃, were missed by 0.4 to 0.6 J/m², and leave those figures nearly as they are. Only 16 of the listed crystals were compared, so the rest are unchecked, as are films of Sb, Bi and compounds.", "properties": {"work of adhesion": {"bar": "missed, with an error in a change of 0.73 J/m² where at most 0.45 was allowed, and 73% of signs right where 80% were needed", "least_change_taken_as_resolved": "0.8 J/m²"}}, "failed": {"a work of adhesion's change between two substrates": "an error in a change of 0.68 J/m², against a bar of 0.45 and 0.60 for predicting no change"}}, "known_limit": "The work to part is the strained film's, while the metal's surface energy is the unstrained one. The contact angle, the cap on the work of adhesion and any interface energy therefore mix the two, and may be biased where the strain changes the film's area by over 5%, as it does in this cell. The size of that bias wasn't calculated.", "warnings": ["This face's ending names its highest atoms, or an ionic crystal's highest cation, which needn't make up its whole outer plane."], "work_of_adhesion_J_per_m2": 0.36, "work_to_part_J_per_m2": 0.36, "work_to_part_before_sides_relax_J_per_m2": 0.38, "work_to_part_by_PET_MAD_J_per_m2": 0.13, "given_back_as_sides_relax_J_per_m2": {"film": 0.01, "ceramic": 0.01}, "contact_angle_degrees": 112, "metal_surface_energy_J_per_m2": 0.58, "ceramic_surface_energy_mean_of_both_faces_J_per_m2": 0.71, "first_layer_above_highest_ceramic_atom_angstrom": 2.94, "first_layer_to_nearest_ceramic_atom": {"Zn–K": {"least_angstrom": 5.0, "mean_angstrom": 5.24, "film_atoms": 15, "film_atoms_near_the_least": 11, "near_means_within_angstrom": 0.35}, "Zn–F": {"least_angstrom": 2.83, "mean_angstrom": 3.22, "film_atoms": 15, "film_atoms_near_the_least": 4, "near_means_within_angstrom": 0.35}, "Zn–Mg": {"least_angstrom": 3.28, "mean_angstrom": 3.54, "film_atoms": 15, "film_atoms_near_the_least": 11, "near_means_within_angstrom": 0.35}}, "in_the_top_angstrom_of_a_cell_of_the_bare_face": "2 F and 1 Mg", "area_angstrom2": 94.2, "film_principal_strains": [0.0487, 0.0091], "angle_as_laid_between_film_shortest_in_plane_bond_and_face_shortest_repeat_degrees": 0.0, "k_mesh": [4, 2, 1], "electron_barrier_with_HSE06_edges_eV": 4.65, "ceramic_HSE06_gap_on_its_mesh_eV": 9.72, "barrier_range_over_the_middle_atoms_eV": 0.09, "barrier_definition": "The bulk's HSE06 conduction edge, lined up on the electrostatic potential at the slab's middle atoms, less the slab's r²SCAN+rVV10 Fermi level. The range is the span of those atoms' line-ups. That span is between single sites of a thin, relaxed slab, and isn't the mean's error. In 173 test designs the innermost atoms alone moved the mean by at most about 0.25 eV.", "bulk_HSE06_and_r2SCAN_edges_seconds_on_16_CPUs": 21, "crystals": ["KMgF₃ is indexed in Pm-3m, with a = 3.962 Å, as DFT relaxed it. It started from the Crystallography Open Database's entry 9006966, which PET-MAD relaxed first."], "structure_relaxed_by_PET_MAD": {"cell_angstrom": [[-7.924, 0.0, 0.0], [-3.962, -11.886, 0.0], [0.0, 0.0, 30.993]], "elements": ["K", "K", "K", "K", "K", "K", "F", "F", "F", "F", "F", "F", "Mg", "Mg", "Mg", "Mg", "Mg", "Mg", "F", "F", "F", "F", "F", "F", "F", "F", "F", "F", "F", "F", "K", "K", "K", "K", "K", "K", "F", "F", "F", "F", "F", "F", "Mg", "Mg", "Mg", "Mg", "Mg", "Mg", "F", "F", "F", "F", "F", "F", "F", "F", "F", "F", "F", "F", "K", "K", "K", "K", "K", "K", "F", "F", "F", "F", "F", "F", "Mg", "Mg", "Mg", "Mg", "Mg", "Mg", "F", "F", "F", "F", "F", "F", "F", "F", "F", "F", "F", "F", "Zn", "Zn", "Zn", "Zn", "Zn", "Zn", "Zn", "Zn", "Zn", "Zn", "Zn", "Zn", "Zn", "Zn", "Zn", "Zn", "Zn", "Zn", "Zn", "Zn", "Zn", "Zn", "Zn", "Zn", "Zn", "Zn", "Zn", "Zn", "Zn", "Zn", "Zn", "Zn", "Zn", "Zn", "Zn", "Zn", "Zn", "Zn", "Zn", "Zn", "Zn", "Zn", "Zn", "Zn", "Zn", "Zn", "Zn", "Zn", "Zn", "Zn", "Zn", "Zn", "Zn", "Zn", "Zn", "Zn", "Zn", "Zn", "Zn", "Zn"], "positions_angstrom": [[-7.924, -7.924, 5.567], [-7.924, -3.962, 5.567], [-3.962, -7.924, 5.567], [-3.962, -3.962, 5.567], [-3.962, -0.0, 5.567], [-7.924, -0.0, 5.567], [-5.943, -5.943, 5.5], [-5.943, -1.981, 5.5], [-1.981, -5.943, 5.5], [-1.981, -1.981, 5.5], [-5.943, -9.905, 5.5], [-9.906, -9.905, 5.5], [-5.943, -5.943, 7.466], [-5.943, -1.981, 7.466], [-1.981, -5.943, 7.466], [-1.981, -1.981, 7.466], [-5.943, -9.905, 7.466], [-9.905, -9.905, 7.466], [-7.924, -5.943, 7.494], [-7.924, -1.981, 7.494], [-3.962, -5.943, 7.494], [-3.962, -1.981, 7.494], [-7.924, -9.905, 7.494], [-3.962, -9.905, 7.494], [-5.943, -7.924, 7.494], [-5.943, -3.962, 7.494], [-9.905, -7.924, 7.494], [-1.981, -3.962, 7.494], [-1.981, 0.0, 7.494], [-5.943, 0.0, 7.494], [-7.924, -7.924, 9.465], [-7.924, -3.962, 9.465], [-3.962, -7.924, 9.465], [-3.962, -3.962, 9.465], [-3.962, 0.0, 9.465], [0.0, 0.0, 9.465], [-5.943, -5.943, 9.465], [-5.943, -1.981, 9.465], [-1.981, -5.943, 9.465], [-1.981, -1.981, 9.465], [-5.943, -9.905, 9.465], [-9.905, -9.905, 9.465], [-5.941, -5.944, 11.45], [-5.942, -1.98, 11.444], [-1.982, -5.943, 11.449], [-1.98, -1.98, 11.444], [-5.941, -9.902, 11.449], [-9.907, -9.903, 11.448], [-7.924, -5.944, 11.494], [-7.924, -1.98, 11.466], [-3.962, -5.946, 11.466], [-3.962, -1.982, 11.466], [-7.924, -9.903, 11.491], [-3.962, -9.902, 11.465], [-5.947, -7.923, 11.473], [-5.945, -3.966, 11.478], [-9.903, -7.923, 11.474], [-1.981, -3.965, 11.476], [-1.982, 0.004, 11.478], [-5.943, 0.004, 11.476], [-7.924, -7.924, 13.479], [-7.922, -3.963, 13.474], [-3.961, -7.925, 13.474], [-3.96, -3.954, 13.472], [-3.96, 0.002, 13.473], [-7.922, -0.006, 13.47], [-5.911, -5.964, 13.464], [-5.943, -1.981, 13.438], [-9.938, -5.958, 13.461], [-1.98, -1.982, 13.437], [-5.912, -9.882, 13.461], [-9.936, -9.887, 13.458], [-5.95, -5.932, 15.409], [-5.94, -1.978, 15.379], [-9.899, -5.935, 15.405], [-1.977, -1.98, 15.378], [-5.947, -9.914, 15.406], [-9.9, -9.911, 15.402], [-7.924, -5.968, 15.467], [-7.922, -1.978, 15.48], [-3.963, -5.892, 15.602], [-3.959, -1.979, 15.478], [-7.923, -9.887, 15.463], [-3.962, -9.952, 15.59], [-5.894, -7.924, 15.556], [-5.954, -3.954, 15.468], [-9.954, -7.924, 15.531], [-1.97, -3.957, 15.468], [-1.988, -0.004, 15.462], [-5.935, -0.002, 15.462], [-15.92, -12.686, 18.418], [-10.637, -12.69, 18.474], [-9.308, -15.08, 18.489], [-13.278, -12.689, 18.484], [-11.957, -15.086, 18.424], [-10.625, -17.465, 18.555], [-14.606, -15.079, 18.481], [-13.285, -17.463, 18.574], [-11.958, -19.832, 18.518], [-15.914, -17.45, 18.2], [-14.594, -19.826, 18.343], [-13.278, -22.203, 18.576], [-17.25, -19.823, 18.282], [-15.916, -22.198, 18.226], [-18.558, -22.199, 18.556], [-9.32, -11.94, 20.831], [-11.954, -11.912, 20.803], [-10.636, -14.31, 20.839], [-14.587, -11.937, 20.828], [-13.271, -14.31, 20.84], [-11.951, -16.691, 20.832], [-15.915, -14.317, 20.822], [-14.608, -16.699, 20.824], [-13.29, -19.077, 20.845], [-17.224, -16.701, 20.822], [-15.919, -19.063, 20.767], [-14.615, -21.428, 20.824], [-10.613, -19.077, 20.837], [-17.219, -21.426, 20.823], [-11.951, -21.447, 20.848], [-15.916, -12.696, 23.122], [-10.634, -12.696, 23.122], [-9.313, -15.073, 23.122], [-13.275, -12.696, 23.122], [-11.954, -15.073, 23.122], [-10.634, -17.45, 23.122], [-14.596, -15.073, 23.122], [-13.275, -17.45, 23.122], [-11.954, -19.827, 23.122], [-15.916, -17.45, 23.122], [-14.596, -19.827, 23.122], [-13.275, -22.205, 23.122], [-17.237, -19.827, 23.122], [-15.916, -22.205, 23.122], [-18.558, -22.205, 23.122], [-9.313, -11.903, 25.493], [-11.954, -11.903, 25.493], [-10.634, -14.28, 25.493], [-14.596, -11.903, 25.493], [-13.275, -14.28, 25.493], [-11.954, -16.658, 25.493], [-15.916, -14.28, 25.493], [-14.596, -16.658, 25.493], [-13.275, -19.035, 25.493], [-17.237, -16.658, 25.493], [-15.916, -19.035, 25.493], [-14.596, -21.412, 25.493], [-10.634, -19.035, 25.493], [-17.237, -21.412, 25.493], [-11.954, -21.412, 25.493]]}, "structure_relaxed_by_DFT": {"cell_angstrom": [[-7.924, 0.0, 0.0], [-3.962, -11.886, 0.0], [0.0, 0.0, 30.993]], "elements": ["K", "K", "K", "K", "K", "K", "F", "F", "F", "F", "F", "F", "Mg", "Mg", "Mg", "Mg", "Mg", "Mg", "F", "F", "F", "F", "F", "F", "F", "F", "F", "F", "F", "F", "K", "K", "K", "K", "K", "K", "F", "F", "F", "F", "F", "F", "Mg", "Mg", "Mg", "Mg", "Mg", "Mg", "F", "F", "F", "F", "F", "F", "F", "F", "F", "F", "F", "F", "K", "K", "K", "K", "K", "K", "F", "F", "F", "F", "F", "F", "Mg", "Mg", "Mg", "Mg", "Mg", "Mg", "F", "F", "F", "F", "F", "F", "F", "F", "F", "F", "F", "F", "Zn", "Zn", "Zn", "Zn", "Zn", "Zn", "Zn", "Zn", "Zn", "Zn", "Zn", "Zn", "Zn", "Zn", "Zn", "Zn", "Zn", "Zn", "Zn", "Zn", "Zn", "Zn", "Zn", "Zn", "Zn", "Zn", "Zn", "Zn", "Zn", "Zn", "Zn", "Zn", "Zn", "Zn", "Zn", "Zn", "Zn", "Zn", "Zn", "Zn", "Zn", "Zn", "Zn", "Zn", "Zn", "Zn", "Zn", "Zn", "Zn", "Zn", "Zn", "Zn", "Zn", "Zn", "Zn", "Zn", "Zn", "Zn", "Zn", "Zn"], "positions_angstrom": [[-7.924, -7.924, 5.567], [-7.924, -3.962, 5.567], [-3.962, -7.924, 5.567], [-3.962, -3.962, 5.567], [-3.962, -0.0, 5.567], [-7.924, -0.0, 5.567], [-5.943, -5.943, 5.5], [-5.943, -1.981, 5.5], [-1.981, -5.943, 5.5], [-1.981, -1.981, 5.5], [-5.943, -9.905, 5.5], [-9.906, -9.905, 5.5], [-5.943, -5.943, 7.466], [-5.943, -1.981, 7.466], [-1.981, -5.943, 7.466], [-1.981, -1.981, 7.466], [-5.943, -9.905, 7.466], [-9.905, -9.905, 7.466], [-7.924, -5.943, 7.494], [-7.924, -1.981, 7.494], [-3.962, -5.943, 7.494], [-3.962, -1.981, 7.494], [-7.924, -9.905, 7.494], [-3.962, -9.905, 7.494], [-5.943, -7.924, 7.494], [-5.943, -3.962, 7.494], [-9.905, -7.924, 7.494], [-1.981, -3.962, 7.494], [-1.981, 0.0, 7.494], [-5.943, 0.0, 7.494], [-7.924, -7.924, 9.465], [-7.924, -3.962, 9.465], [-3.962, -7.924, 9.465], [-3.962, -3.962, 9.465], [-3.962, 0.0, 9.465], [0.0, 0.0, 9.465], [-5.943, -5.943, 9.465], [-5.943, -1.981, 9.465], [-1.981, -5.943, 9.465], [-1.981, -1.981, 9.465], [-5.943, -9.905, 9.465], [-9.905, -9.905, 9.465], [-5.942, -5.945, 11.446], [-5.944, -1.981, 11.441], [-1.983, -5.944, 11.445], [-1.982, -1.981, 11.441], [-5.942, -9.903, 11.446], [-9.908, -9.905, 11.445], [-7.924, -5.944, 11.476], [-7.925, -1.98, 11.458], [-3.963, -5.945, 11.461], [-3.963, -1.982, 11.458], [-7.924, -9.904, 11.475], [-3.963, -9.903, 11.46], [-5.946, -7.924, 11.461], [-5.945, -3.965, 11.468], [-9.904, -7.924, 11.464], [-1.981, -3.964, 11.463], [-1.983, 0.003, 11.468], [-5.943, 0.002, 11.463], [-7.928, -7.924, 13.477], [-7.926, -3.963, 13.473], [-3.96, -7.924, 13.481], [-3.963, -3.959, 13.475], [-3.964, 0.001, 13.473], [-7.926, -0.003, 13.474], [-5.924, -5.964, 13.445], [-5.944, -1.98, 13.424], [-9.926, -5.951, 13.439], [-1.983, -1.983, 13.424], [-5.924, -9.884, 13.444], [-9.925, -9.897, 13.438], [-5.944, -5.932, 15.39], [-5.945, -1.978, 15.366], [-9.904, -5.94, 15.384], [-1.983, -1.984, 15.366], [-5.945, -9.916, 15.389], [-9.904, -9.908, 15.383], [-7.923, -5.955, 15.442], [-7.926, -1.99, 15.453], [-3.963, -5.924, 15.525], [-3.964, -1.97, 15.454], [-7.923, -9.894, 15.44], [-3.963, -9.927, 15.523], [-5.907, -7.925, 15.541], [-5.941, -3.955, 15.448], [-9.928, -7.925, 15.48], [-1.984, -3.96, 15.45], [-1.979, -0.006, 15.446], [-5.947, -0.001, 15.448], [-15.915, -12.697, 18.454], [-10.631, -12.684, 18.501], [-9.313, -15.08, 18.514], [-13.276, -12.683, 18.504], [-11.952, -15.069, 18.46], [-10.632, -17.456, 18.573], [-14.594, -15.08, 18.509], [-13.278, -17.453, 18.586], [-11.959, -19.83, 18.481], [-15.916, -17.449, 18.387], [-14.603, -19.826, 18.453], [-13.277, -22.208, 18.588], [-17.255, -19.82, 18.315], [-15.916, -22.188, 18.381], [-18.556, -22.199, 18.577], [-9.313, -11.925, 20.812], [-11.954, -11.9, 20.79], [-10.638, -14.294, 20.807], [-14.595, -11.921, 20.808], [-13.27, -14.293, 20.805], [-11.953, -16.667, 20.812], [-15.915, -14.289, 20.795], [-14.606, -16.673, 20.818], [-13.282, -19.061, 20.804], [-17.226, -16.681, 20.81], [-15.923, -19.04, 20.763], [-14.613, -21.414, 20.808], [-10.628, -19.063, 20.8], [-17.225, -21.413, 20.812], [-11.953, -21.417, 20.812], [-15.915, -12.707, 23.037], [-10.632, -12.707, 23.037], [-9.311, -15.084, 23.037], [-13.273, -12.707, 23.037], [-11.952, -15.084, 23.037], [-10.632, -17.462, 23.037], [-14.594, -15.084, 23.037], [-13.273, -17.462, 23.037], [-11.952, -19.839, 23.037], [-15.915, -17.462, 23.037], [-14.594, -19.839, 23.037], [-13.273, -22.216, 23.037], [-17.235, -19.839, 23.037], [-15.915, -22.216, 23.037], [-18.556, -22.216, 23.037], [-9.311, -11.915, 25.408], [-11.952, -11.915, 25.408], [-10.632, -14.292, 25.408], [-14.594, -11.915, 25.408], [-13.273, -14.292, 25.408], [-11.952, -16.669, 25.408], [-15.915, -14.292, 25.408], [-14.594, -16.669, 25.408], [-13.273, -19.046, 25.408], [-17.235, -16.669, 25.408], [-15.915, -19.046, 25.408], [-14.594, -21.424, 25.408], [-10.632, -19.046, 25.408], [-17.235, -21.424, 25.408], [-11.952, -21.424, 25.408]]}, "run_times": ["search of a film's placings with PET-MAD (150 atoms): 107 s on 16 vCPUs (AMD EPYC).", "r²SCAN+rVV10 relaxation of a slab, 5 runs (60 to 150 atoms): 63 to 305 s each on 16 vCPUs (AMD EPYC, Intel Xeon).", "r²SCAN+rVV10 levels of a slab (150 atoms): 93 s on 16 vCPUs (AMD EPYC)."]}